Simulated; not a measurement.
{"material": "amorphous Al₅₅Ge₄₀Si₅ oxide", "nominal_atomic_percent": {"Al": 20.18, "Ge": 14.68, "O": 63.3, "Si": 1.83}, "how_its_cells_were_made": "The learned potential PET-MAD-S 1.6 cooled 6 melts of about 99 atoms (starting temperature 3300 to 3700 K) at 72 to 81 K/ps, with its pressure corrected to DFT's, to 45% of their starting temperature, and then to 300 K in a few ps. VASP, in r²SCAN+rVV10 without spin, then relaxed each glass's atoms and volume at 0 K. Springs kept the hot anions from pairing. So fast a quench leaves more disorder than a real glass has, and the composition may really crystallise or unmix.", "cell": "Number 1 of 6. One cell's values scatter about the glass's.", "atoms_in_the_cell": {"Al": 20, "Ge": 15, "O": 64, "Si": 2}, "structure": {"method": "A learned potential's quench, last relaxed in r²SCAN+rVV10 by our DFT code.", "cubic_cell_side_angstrom": 10.459, "positions_angstrom": {"Al": [[9.28, 9.34, 5.17], [6.8, 1.23, 8.49], [0.63, 4.51, 5.52], [6.57, 7.33, 0.32], [8.16, 5.59, 5.13], [6.4, 1.34, 1.09], [1.21, 7.08, 4.23], [9.88, 10.42, 7.59], [3.6, 1.93, 1.66], [5.01, 9.78, 9.26], [5.14, 10.2, 6.11], [10.03, 7.26, 6.65], [3.91, 7.69, 0.08], [1.31, 2.03, 3.83], [5.11, 9.37, 2.05], [5.44, 5.06, 4.63], [8.09, 9.23, 2.07], [2.04, 9.19, 5.72], [5.29, 4.63, 1.07], [8.58, 5.73, 1.72]], "Ge": [[2.82, 5.04, 9.68], [1.13, 6.37, 1.28], [9.33, 1.0, 10.12], [0.06, 0.04, 2.33], [6.42, 3.75, 7.36], [2.14, 0.71, 9.58], [7.6, 1.45, 5.27], [0.12, 4.75, 8.24], [8.3, 3.58, 10.3], [3.59, 4.46, 6.61], [3.04, 4.52, 3.3], [9.25, 3.28, 3.04], [4.07, 7.24, 7.24], [7.82, 6.18, 8.36], [2.52, 9.4, 2.65]], "O": [[4.63, 7.98, 8.73], [6.32, 5.36, 8.1], [2.56, 7.91, 6.79], [5.34, 8.4, 6.03], [4.76, 5.01, 2.84], [9.38, 8.87, 7.03], [4.02, 3.94, 4.87], [7.78, 8.54, 4.87], [6.69, 10.32, 2.02], [9.33, 9.61, 3.31], [0.3, 6.47, 7.99], [5.66, 0.02, 7.74], [2.37, 1.74, 0.45], [1.33, 9.77, 1.36], [5.11, 6.36, 0.48], [0.41, 8.36, 5.24], [1.4, 0.2, 3.7], [8.9, 4.95, 9.13], [9.92, 3.97, 6.81], [9.25, 10.18, 0.93], [3.57, 8.32, 1.7], [2.64, 8.45, 4.18], [2.55, 1.64, 8.11], [8.5, 5.02, 3.43], [1.99, 5.49, 4.4], [7.18, 2.12, 6.86], [10.38, 1.79, 2.51], [4.48, 5.97, 6.02], [7.14, 4.85, 0.75], [3.26, 9.83, 9.63], [2.7, 2.77, 2.95], [9.08, 0.58, 5.78], [2.06, 4.99, 1.83], [1.06, 10.45, 6.71], [5.51, 8.48, 3.45], [7.95, 2.33, 3.79], [10.16, 6.07, 5.17], [5.27, 2.59, 1.58], [4.72, 3.29, 7.31], [8.43, 0.45, 8.67], [8.34, 6.48, 6.72], [6.18, 0.51, 4.96], [9.72, 2.64, 9.62], [2.36, 6.71, 10.38], [3.39, 0.06, 6.01], [1.88, 4.42, 6.77], [5.52, 8.81, 0.33], [6.98, 3.01, 9.02], [0.19, 3.46, 4.15], [0.39, 0.29, 9.23], [5.86, 0.76, 9.98], [3.95, 4.06, 0.06], [9.32, 4.0, 1.42], [1.26, 4.29, 9.49], [7.97, 1.95, 0.7], [0.94, 7.5, 2.58], [7.72, 7.5, 1.7], [6.6, 6.42, 4.51], [1.89, 2.18, 5.5], [7.57, 7.51, 9.39], [6.85, 4.32, 5.63], [3.56, 5.64, 8.19], [9.95, 6.33, 0.77], [3.89, 0.24, 2.35]], "Si": [[2.26, 1.14, 6.62], [6.3, 8.0, 4.71]]}}, "density": {"method": "The volume that VASP's r²SCAN+rVV10 gave after the learned potential's quench.", "known_error": "It was 4% from the measured density (root mean square) in 45 oxide glasses and dense films.", "g_per_cm3": 3.93}, "thermal_conductivity": {"method": "Calculated by the harmonic theory of Allen and Feldman, in r²SCAN+rVV10 without spin, by our plane-wave PAW DFT code. That relaxed the cell's atoms again at its volume, to 0.003 eV/Å, and found its force constants by perturbation theory, at 500 eV and Γ. They were interpolated to 4×4×4 wavevectors, with the long-ranged forces of the Born charges. A mode's diffusivity sums its couplings to the others by the heat flux, and we gave that sum's delta function a Gaussian's standard deviation of 1.4 meV, which is four spacings of the lower half of the modes. The modes have Bose–Einstein statistics, and the structure is frozen at every temperature. Anharmonicity, the long free paths of sound waves, any electrons' heat and a film's interfaces are left out.", "known_error": "It usually reads low, and it failed its check on films. For about 55 bulk oxide glasses at room temperature, it gave a median 0.8 of the measured value, and 0.65 to 1.1 for eight in ten. About a quarter of those were measured as diffusivities, which we multiplied by our own heat capacities. For 19 oxide and nitride films the median was 0.8 too, but that range was 0.5 to 1.6, and it predicted the changes between one laboratory's films no better than assuming none. In–Zn and In–Ga–Zn oxides read 0.45 to 0.75, and no oxide of Hf or Zr could be checked. Other temperatures are nearly unchecked, and the cold values can be much lower still, as Si₃N₄'s was at 100 K.", "at_300_k_w_per_m_k": 0.992, "along_x_y_and_z_at_300_k_w_per_m_k": [1.01, 1.01, 0.953], "by_temperature_w_per_m_k": {"100 K": 0.43, "150 K": 0.637, "200 K": 0.792, "250 K": 0.907, "300 K": 0.992, "400 K": 1.1, "500 K": 1.17, "600 K": 1.2}}, "dielectric_response": {"method": "Perturbation theory in r²SCAN+rVV10 by our DFT code, on a shifted 2×2×2 mesh, with the ions' part from the harmonic modes at Γ. One soft mode can dominate that part in a cell.", "known_error": "These weren't themselves checked against measurements. In 356 oxide cells both constants were a median 2% above those of a method in VASP, whose static constant erred by about 25% against measured oxides. That one was 1.6 to 1.8 times too high for five of nine films with much La or Zr, and only 0.4 to 0.6 of the four highest measured constants, those of Nb₂O₅, SrTa₂O₆, LaLuO₃ and a bismuth borate.", "electronic_dielectric_constant": 3.03, "static_dielectric_constant": 9.04, "mean_born_charges_e": {"Al": 2.89, "Ge": 3.5, "O": -1.83, "Si": 3.27}}, "run_times": ["r²SCAN+rVV10 relaxation, perturbation theory with a field and Allen–Feldman sums in our DFT code (101 atoms): 440 s on 16 vCPUs (AMD EPYC)."]}